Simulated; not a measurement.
{"formula": "Na3Ca2PuO6", "space_group": "C2/m", "property": "magnetic ordering temperature, exchange couplings and magnons", "method": {"name": "r²SCAN+U (U = 1 eV on Pu) fit to collinear orders' energies, with a classical Monte Carlo", "program": "The DFT code and UppASD 6.0.2", "known_error": "Our tests had too few crystals with such spins to give its error."}, "notes": ["These values belong to the calculated collinear order, which may well not be the real one, and another order would have others.", "The couplings are from the energies of collinear orders, with the relaxed crystal held. 10 runs were made, in cells of up to 24 atoms. The k-meshes have 30 to 32 points.", "The Curie–Weiss temperature is much rougher than an ordering temperature, and can have the wrong sign where couplings compete.", "With the same couplings, quantum spins S would have mean-field and Curie–Weiss temperatures (S + 1)/S times as large as these classical ones.", "With a U the couplings and magnons may still be too strong. Classical spins order too low, which can hide that in the temperature.", "The remaining notes are on the crystal's structure and ground state.", "r²SCAN+U can choose the wrong magnetic order, or give one to a crystal that really has none."], "caution": "Some of these results are doubtful; see the notes after them.", "structure": {"cell": {"a": 5.887, "b": 10.195, "c": 5.816, "beta": 109.89}, "sites": [["Na", "2a", 0, 0, 0], ["Na", "4g", 0, 0.3319, 0], ["Ca", "4h", 0, 0.1669, 0.5], ["Pu", "2d", 0, 0.5, 0.5], ["O", "4i", 0.2649, 0, 0.7122], ["O", "8j", 0.2267, 0.3459, 0.7182]], "relaxed_in": "r²SCAN+U (U = 1 eV on Pu)", "starting_structure": "a calculated one from the Alexandria database"}, "values": {"curie_temperature_K": null}, "ground_state": {"method": "r²SCAN+U", "program": "dft", "energy_above_hull_meV_per_atom": 0, "magnetic_order": "ferromagnetic", "kind_of_order_is_decided_in_this_method": false}, "notes_on_the_results": {"notes": ["Because of the f moments of Pu, none of the figures below is given as a value.", "They are fitted to E = −Σ J e·e over pairs of unit vectors, so a positive J favours parallel spins. There are 5 couplings, out to 7.5 Å, which take in those of longer bonds. They have as many terms as there are energies, so nothing tests the fit. The spins are Pu 3.0 μB, by the orders' net moments. Spin–orbit coupling is left out, and the functional describes the f moments of Pu badly, so what follows may be far from the truth. One of the orders lies 0.18 meV per spin below the calculated order.", "The chief couplings in meV, each with the first atom's number of such neighbours: Pu–Pu −0.01 (2 at 5.82 Å), −0.05 (2 at 5.89 Å), −0.03 (4 at 5.89 Å), −0.01 (2 at 6.72 Å), 0.00 (4 at 7.54 Å).", "All of one atom's couplings add up to: Pu −0.25 meV.", "Cooled in UppASD, the model ends in a spiral with a period of about 9.4 Å, 0.20 meV per spin below this order. In that state the Pu–Pu pairs at 5.89 Å that are parallel in this order have a mean cosine of −0.49, and the Pu–Pu pairs at 6.72 Å that are parallel in this order have a mean cosine of −0.60.", "In a classical Monte Carlo (UppASD) the cooled state orders at 0.31 K, against 0.57 K in mean field. That state isn't the collinear order that was calculated. The Curie–Weiss temperature is −0.98 K for these classical spins.", "The remaining notes are on the crystal's structure and ground state.", "The ground state's moments on plutonium are the spins alone, without the orbital moments that spin–orbit coupling brings. The real moments on plutonium, and their order, may be quite different, or they may vanish.", "The magnetic order is undecided, since the lowest states are too close to rank with confidence."]}, "run_times": {"this_property": ["r²SCAN+U single point, 6 runs (24 atoms, spin-polarised): from 67 s (30 k-points) to 2.0 min (32 k-points) on 4 vCPUs, summing to 8.7 min.", "r²SCAN+U single point, 4 runs (24 atoms, 32 k-points, spin-polarised): 45 to 56 s each on 16 vCPUs (Intel Xeon), summing to 3.3 min.", "UppASD, classical Heisenberg Monte Carlo temperature scan with the model's ground state (1 spin and 7 couplings per cell, supercells of some thousands of spins): 55 s on 16 vCPUs (AMD EPYC).", "Together these used 1.7 vCPU-hours."]}}